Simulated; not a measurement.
{"formula": "TaFe4Ga", "space_group": "F-43m", "property": "Bader charges", "method": {"name": "r²SCAN, with Bader's analysis of the density", "program": "our DFT code", "known_error": "In our tests on over 100 crystals, our DFT code's and VASP's mean charges of an element differed by 0.01 e in the median, and by about 0.3 e at most, in perchlorates, where our DFT code's match a calculation with all the electrons."}, "notes": ["A Bader charge is not an oxidation state: in a salt it's usually smaller, and in an alloy it also counts how the atoms share the space.", "Our own script averages the atoms' charges, and gives any maximum of the density on a bond between two like atoms of a non-metal or metalloid to those atoms.", "Electrons between the atoms, as in an electride, count as an atom's unless the density has a maximum there.", "The values leave out spin–orbit coupling.", "The remaining notes are on the crystal's structure and ground state.", "r²SCAN puts the magnetic metals Cr, Fe and Co too low in energy beside many of their compounds, so one that has been made can seem unstable, most of all where that element is among its competing phases.", "The magnetic orders were compared without spin–orbit coupling, which is strong on Ta, and can change which is lowest.", "r²SCAN can give a metal moments that are too large, or that the real one lacks, and can choose the wrong order."], "values": {"mean_charges_e": {"Ta": 0.98, "Fe": -0.26, "Ga": 0.05}, "mean_basin_volumes_Å3": {"Ta": 15.0, "Fe": 12.1, "Ga": 14.0}}, "structure": {"cell": {"a": 6.768}, "sites": [["Ta", "4a", 0, 0, 0], ["Fe", "16e", 0.6246, 0.6246, 0.6246], ["Ga", "4c", 0.25, 0.25, 0.25]], "relaxed_in": "r²SCAN", "starting_structure": "a calculated one from the Alexandria database"}, "ground_state": {"method": "r²SCAN", "program": "our DFT code", "energy_above_hull_meV_per_atom": 93, "magnetic_order": "ferrimagnetic"}, "run_times": {"this_property": ["Our DFT code, r²SCAN single point with Bader charges (6 atoms, 11×11×11 k-mesh, spin-polarised): 40 s on 4 vCPUs (AMD EPYC)."]}}